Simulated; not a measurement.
{"formula": "Li5TlO4", "space_group": "P4_2/nmc", "property": "point defect", "of": {"defect": "Tl on Li's site", "site": ["Li", "8f", 0.1204, 0.8796, 0.25]}, "method": {"name": "r²SCAN supercell at one k-point, searched from several starting structures in PBEsol, relaxed in VASP, given its energies by single points in our DFT code, corrected for its size, and set against HSE06's band edges", "program": "VASP 6.6.1 for the supercells' structures, with our DFT code for their energies, our DFT code for the band edges and the permittivity, and pydefect 0.10.1 for the correction", "known_error": "This sort of defect wasn't checked systematically, but donors' levels deeper than 0.1 eV were 0.4 eV from measured ones on average, and anion vacancies' 0.6 eV; formation energies were 0.5 eV off for Schottky and Frenkel pairs, nearly all in halides, and a like calculation of neutral oxygen vacancies was 0.8 eV off. All those tests but the oxygen vacancies' had VASP's energies for the supercells, and not our DFT code's. The cells weren't relaxed again in our DFT code, which would usually change the energies only slightly. A capture's relaxation and emission peak are more sensitive to that."}, "notes": ["The remaining notes are on the crystal's structure and ground state.", "The gap in r²SCAN is typically 20 to 30% too narrow, by our tests."], "caution": "Some of these results are doubtful; see the notes after them.", "values": {"host_band_gap_eV": 3.3, "stable_charges": [2, 1, 0], "further_charges_may_be_stable": true, "transition_levels": [{"charges": "+2/+1", "above_valence_band_eV": 2.13, "below_conduction_band_eV": 1.17}, {"charges": "+1/0", "above_valence_band_eV": 2.36, "below_conduction_band_eV": 0.94}], "formation_energy_with_fermi_level_at_valence_band_top_eV": {"+2": -2.83, "+1": -0.69, "0": 1.67}, "formation_energy_with_fermi_level_in_mid_gap_eV": 0.47, "growth_for_these_energies": {"favours_the_defect": "most", "chemical_potentials_from_elements_at_0_K_eV": {"Tl": -0.44, "Li": -2.47}, "in_equilibrium_with": ["solid Tl₂O from the Materials Project", "solid Tl₄O₃ from the Materials Project"]}, "opposite_growth": {"chemical_potentials_from_elements_at_0_K_eV": {"Tl": -0.69, "Li": -2.42}, "in_equilibrium_with": ["O₂ gas at 1000 K and 1 bar", "solid Li₂O from the Materials Project"], "adds_to_formation_energy_eV": 0.3}, "unpaired_electrons": {"+2": 0, "+1": 1, "0": 0}, "capture_of_a_carrier": {"charge_before": 1, "captures": "hole", "zero_phonon_line_eV": 2.13, "relaxation_energy_eV": 0.69, "mean_phonon_energy_meV": 58, "huang_rhys_factor": 11.9, "classical_barrier_to_nonradiative_capture_eV": 0.75, "emission_peak_if_radiative_eV": 1.44, "emission_width_at_300_K_eV": 0.53}}, "structure": {"origin_choice": 2, "cell": {"a": 13.197, "c": 4.707}, "sites": [["Li", "2a", 0.75, 0.25, 0.75], ["Li", "2b", 0.75, 0.25, 0.25], ["Li", "4d", 0.25, 0.25, 0.1543], ["Li", "8f", -0.0113, 0.0113, 0.25], ["Li", "8f", 0.1204, 0.8796, 0.25], ["Li", "16h", 0.11, 0.1413, 0.6849], ["Tl", "8g", 0.25, 0.5231, 0.7113], ["O", "8g", 0.25, 0.1338, 0.9117], ["O", "8g", 0.25, 0.6359, 0.0238], ["O", "16h", 0.0101, 0.1143, 0.9699]], "relaxed_in": "r²SCAN", "starting_structure": "a measured one from the Crystallography Open Database"}, "ground_state": {"method": "r²SCAN", "program": "our DFT code", "energy_above_hull_meV_per_atom": 0, "magnetic_order": "none"}, "notes_on_the_results": {"notes": ["Charges from +2 to 0 were calculated, in a supercell of 160 atoms whose images lie 9.4 Å apart. There, at one mean-value k-point, away from Γ, VASP relaxed 13 defect structures with PBEsol, and then, with r²SCAN, the best at each charge that the defect held. A relaxation stops, often at its first step in the second functional, once it is predicted to gain under 4 meV more in the first or 8 meV in the second, and that gain is counted. One that runs out of steps may have up to 50 meV left. The size correction (after Kumagai and Oba) uses a static permittivity of 9.1 to 12.4 by axis. Of three sites it is on the one that is lowest at a charge of +2, by 0.69 and 0.79 eV in PBEsol. Its other charges were started only there, and on another site its levels may differ. Of the six sites that Li has, only three were calculated.", "Aligned by the mean electrostatic potential, HSE06's valence-band top lies 0.77 eV below r²SCAN's, and its conduction-band bottom 0.30 eV above r²SCAN's, whose gap is 2.24 eV with the supercell's settings. These values leave out spin–orbit coupling, which hardly changes the ground state's gap. Unless it is said below, a deep level stays put while those edges move, so its depth changes by that edge's shift.", "The formation energies and levels are from single points in our DFT code with r²SCAN, at the same k-point, on the structures that VASP relaxed: the perfect cell's and the defect's at charges of +2, +1 and 0. The elements' energies are our DFT code's too, as the chemical potentials are. The structures, the spins, the orbitals that decide which states count and the relaxation that follows a capture are VASP's. So are r²SCAN's own gap and band edges above, and the energy by which the perfect crystal traps a carrier, which therefore compares only roughly with the energies here.", "At a charge of +2, it has 4 O at 2.13 to 2.16 Å and 1 Li at 2.60 Å, where Li had 4 O at 2.02 Å and 1 Li at 2.42 Å. At a charge of +1, with one unpaired electron and 71% of the atoms' spin on one Tl and four O, it has 4 O at 2.22 to 2.27 Å and 1 Li at 2.56 Å, where Li had 4 O at 2.02 Å and 1 Li at 2.42 Å. At a charge of 0, it has 4 O at 2.31 to 2.60 Å and 2 Li at 2.52 to 2.74 Å, where Li had 4 O at 2.02 Å and 2 Li at 2.42 to 2.46 Å, and lies 0.3 Å off the site, and one O atom has moved 0.9 Å away from the defect's site.", "At a charge of +1 the defect can capture a hole from the valence-band top, which frees 2.13 eV. The atoms then move, by 2.6 amu^½ Å in mass-weighted distance, and give 0.69 eV to phonons, so the emission peaks at 1.44 eV. Of that relaxation, 0.27 eV is the correction for the cell's size, mostly for the ions' polarisation beyond it. The motion and its forces are only those within the cell. By the forces that set off that motion, the phonons' mean energy is 58 meV, and so the Huang–Rhys factor is 12. That makes the band 0.47 eV wide at half its height in the cold, and 0.53 eV at 300 K. The two states' parabolas cross 0.75 eV up, which is the classical barrier to capture without light. Any error in HSE06's gap passes into these energies. Stiff modes rule the phonons' mean energy, so the Huang–Rhys factor is a lower bound. The hole is taken from its band's edge, though by this method it first traps itself in this crystal, by 0.46 eV, which would lower the zero-phonon line by as much. In our tests in GaN, this method's emission peaks were 0.15 to 0.9 eV too low.", "No run was made at a negative charge, since the search stops where PBEsol shows no level of the defect's own for more electrons, so such a state isn't ruled out.", "O₂ is taken as no richer than at 1000 K and 1 bar, and all else is at 0 K. With the Fermi level less than 1.41 eV above the valence-band top its energy is below zero, so it would form until it had pushed the Fermi level back.", "The charge +1 is stable by only 0.11 eV, which is within this method's error, so it may not be stable at all. Only the nearest neighbours are listed, so longer bonds may be left out. In such a compound of Tl, HSE06's gap may be too wide as well as too narrow, and the levels' depths err with it. The edges' error also passes into the formation energies of charged states, and of those with a shallow or localised carrier."]}, "run_times": {"this_property": ["Our DFT code, HSE06 single point with band energies (80 atoms, 12 k-points, bands at 2 k-points): 6.7 min on 32 vCPUs (Intel Xeon).", "Our DFT code, r²SCAN single point with band energies (80 atoms, 32 k-points, bands at 4 k-points): 31 s on 16 vCPUs (Intel Xeon).", "Our DFT code, r²SCAN DFPT Γ-point phonons, permittivity and Born charges with their ground state (80 atoms, 16 k-points, further k-points of its own for the field's response): 6.9 min on 16 vCPUs (Intel Xeon).", "pydefect, finite-size charge corrections, 12 runs: 2 to 5 s each on 4 vCPUs (AMD EPYC), summing to 43 s.", "Our DFT code, r²SCAN single point, 4 runs (160 atoms, 1 k-point): from 73 s to 92 s (spin-polarised, charged cell) on 4 vCPUs (Intel Xeon), summing to 5.4 min.", "Its runs, timed or not, include those on the perfect crystal, and any on an element, but not those behind its hull of competing phases."]}}